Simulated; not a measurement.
{"formula": "Co2Ge", "space_group": "Pnma", "property": "dilute substitutional solute", "of": {"solute": "Ga"}, "method": {"name": "r²SCAN supercell, relaxed in a fixed cell and corrected for its strain", "program": "dft", "known_error": "In pure non-magnetic metals, plain r²SCAN missed 22 measured heats of solution by 0.13 eV on average and up to 0.5, 32 changes of volume by 0.6 Å³ and up to 3.8, with transition metals' the worst, and 18 bindings with a vacancy by 0.07 eV and up to 0.2, and all three heats at saturation were 0.3 to 0.7 eV too high; no compound was checked; no magnet was checked in this functional."}, "notes": ["One atom of Ga took the place of one of Ge or Co in a ferromagnetic supercell of 72 atoms that repeats every 9.5 Å, and the atoms were relaxed in the fixed cell. Each of three unlike sites was calculated.", "An element's sites are numbered in the order in which the structure lists them.", "The remaining notes are on the crystal's structure and ground state.", "r²SCAN puts the magnetic metals Cr, Fe and Co too low in energy beside many of their compounds, so one that has been made can seem unstable, most of all where that element is among its competing phases.", "r²SCAN can give a metal moments that are too large, or that the real one lacks, and can choose the wrong order."], "values": {"replaces": "Ge", "heat_of_solution_from_its_element_eV": -0.17, "chemical_potential_of_the_replaced_atom_for_that_heat_from_its_element_eV": -0.21, "heat_of_solution_at_saturation_eV": 0.21, "change_of_volume_Å3_per_solute_atom": 0.4}, "structure": {"cell": {"a": 4.988, "b": 3.819, "c": 7.144}, "sites": [["Co", "4c", 0.0365, 0.25, 0.2236], ["Co", "4c", 0.1743, 0.25, 0.5624], ["Ge", "4c", 0.2033, 0.25, 0.8954]], "relaxed_in": "r²SCAN", "starting_structure": "a calculated one from the Materials Project"}, "ground_state": {"method": "r²SCAN", "program": "dft", "energy_above_hull_meV_per_atom": 81, "magnetic_order": "ferromagnetic"}, "notes_on_the_results": {"notes": ["Its heat of solution on Ge is −0.17 eV, counted from α-Ga (space group Cmce), so dissolving it gives off heat. By these energies the host lies above a mixture of other phases, and so can't grow in equilibrium. The conditions that those would set stand in for its growth, with a chemical potential, counted from the element at 0 K, of −0.21 eV for Ge. The heat would be 0.40 eV on Co1 and 0.77 eV on Co2. At saturation the heat on Ge is 0.21 eV, with chemical potentials, counted from the elements at 0 K, of −0.38 eV for Ga and −0.21 eV for Ge, in equilibrium with solid CoGe (structure by analogy) and solid CoGa from the Materials Project. That heat depends on how stable solid CoGe really is, for which only a predicted structure was used. The higher the heat at saturation, the less dissolves. The host lies 81 meV per atom above its competing phases of other formulas, and is taken as level with them for the chemical potentials, which is a convention: setting them by the host and some of those phases could move a heat by many times that much.", "With the Ga on Ge, relaxing moves the nearest atoms: 10 Co by 0.02 Å outwards on average. The Ga ends 0.02 Å off the site, and as nearest neighbours has 10 Co at 2.36 to 2.64 Å. By the cell's stress and the host's bulk modulus, each atom of Ga would swell the crystal by 0.4 Å³, or 4% of a mean atom's volume. The Ga has next to no moment. It changes the crystal's net moment by +0.67 μB.", "On Co1 the Ga would change the volume by +4.2 Å³, and has 8 Co at 2.43 to 2.82 Å and 5 Ge at 2.60 to 2.76 Å. On Co2 it would change the volume by +6.1 Å³, and has 8 Co at 2.50 to 2.78 Å and 5 Ge at 2.50 to 2.88 Å.", "No site between the atoms was calculated. Each cell was relaxed again after the Ga had been pushed 0.3 Å off its place, so that no symmetry could hold it. That gained no more than 0.02 eV. A lower form may still have been missed. Zero-point motion and the entropy of vibrations are left out."]}, "run_times": {"this_property": ["Choice of a supercell: 2 s on 16 vCPUs (AMD EPYC).", "r²SCAN single point (12 atoms, 1,080 k-points, spin-polarised): 2.2 min on 16 vCPUs (AMD EPYC).", "r²SCAN single point, 2 runs (12 atoms, 1,080 k-points, spin-polarised): 1.7 to 1.8 min each on 16 vCPUs (AMD EPYC).", "r²SCAN single point, 3 runs (72 atoms, 180 k-points, spin-polarised): 7.1 to 14 min each on 32 vCPUs, summing to 33 min.", "r²SCAN relaxation in a fixed cell, 9 runs (72 atoms, 24 k-points, spin-polarised): from 2.7 min (4 steps) to 12 min (5 steps) on 16 vCPUs, summing to 46 min.", "Together these used 31 vCPU-hours.", "Its runs, timed or not, include those on the perfect crystal, but not any shared ones behind its elements' energies and its competing phases."]}}